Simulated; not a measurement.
{"formula": "MoCr3N", "space_group": "Pm-3m", "property": "plasma frequency and Fermi velocity", "method": {"name": "r²SCAN", "program": "The DFT code and BoltzTraP2 26.3.1", "known_error": "In our tests on 28 metals, its plasma frequencies missed the measured ones by 13% in the median and were mostly too high, most of all in the magnets Fe and FeSn, at 1.7 and 2.6 times the measured."}, "notes": ["BoltzTraP2 interpolated the bands from 1313 irreducible k-points. The sums over the Fermi surface are at 300 K, without spin–orbit coupling, averaged over magnetic domains. The plasma frequency is Drude's, unscreened. All electrons are taken to have one mean free path λ, which isn't calculated. Correlations that make electrons heavier are left out.", "These are the figures of the magnetic order that is given, and can change much with that order.", "The remaining notes are on the crystal's structure and ground state.", "r²SCAN can give a metal moments that are too large, or that the real one lacks, and can choose the wrong order."], "structure": {"cell": {"a": 3.872}, "sites": [["Mo", "1a", 0, 0, 0], ["Cr", "3c", 0, 0.5, 0.5], ["N", "1b", 0.5, 0.5, 0.5]], "relaxed_in": "r²SCAN", "starting_structure": "a calculated one from the Alexandria database"}, "values": {"plasma_frequency_eV": 2.46, "rms_fermi_velocity_1e5_m_per_s": 2.49, "resistivity_times_mean_free_path_1e-16_ohm_m2": 21.9}, "ground_state": {"method": "r²SCAN", "program": "dft", "energy_above_hull_meV_per_atom": 319, "magnetic_order": "antiferromagnetic"}, "notes_on_the_results": {"notes": ["On their own k-mesh, these sums have 0.43 states per eV and atom at the Fermi level."]}, "run_times": {"this_property": ["r²SCAN single point with band energies, 8 runs (10 atoms, 9×9×9 k-mesh, spin-polarised): from 14 s (bands at 489 k-points) to 45 s (bands at 320 k-points) on 16 vCPUs, summing to 3.5 min.", "BoltzTraP2, band interpolation and Boltzmann transport, 4 runs (10 atoms, 16 bands): from 8 s (85 irreducible k-points) to 24 s (1,313 irreducible k-points) on 4 vCPUs (AMD EPYC), summing to 50 s.", "Together these used 60 vCPU-minutes."]}}